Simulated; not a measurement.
{"formula": "NbB5O10", "space_group": "P2_1/c", "property": "band gap under pressure", "method": {"name": "r²SCAN, from cells of slightly less and more volume with the shape and atoms relaxed, at 0 K", "program": "dft", "known_error": "In our tests of r²SCAN on nine mostly stiff crystals without moments, the gap's dE/d ln V was on average 1.0 eV from the measured one and its dE/dP 7 meV per GPa, though a soft crystal's error per GPa can be many times that."}, "notes": ["The remaining notes are on the crystal's structure and ground state.", "In a wide-gap oxide of Ti, V, Nb, Ta, Mo or W, the gap in r²SCAN is typically 0 to 15% below the measured edge of absorption, by our tests."], "caution": "Some of these results are doubtful; see the notes after them.", "structure": {"cell": {"a": 7.525, "b": 14.823, "c": 7.502, "beta": 87.51}, "sites": [["Nb", "4e", 0.1448, 0.1227, 0.4646], ["B", "4e", 0.2229, 0.7261, 0.9917], ["B", "4e", 0.2229, 0.0287, 0.0894], ["B", "4e", 0.223, 0.5034, 0.2858], ["B", "4e", 0.3279, 0.6181, 0.4878], ["B", "4e", 0.5277, 0.7524, 0.9802], ["O", "4e", 0.0814, 0.665, -0.0073], ["O", "4e", 0.1893, 0.6871, 0.5222], ["O", "4e", 0.1691, 0.0531, 0.923], ["O", "4e", 0.1717, 0.0867, 0.231], ["O", "4e", 0.181, 0.0261, 0.6141], ["O", "4e", 0.3092, 0.5474, 0.6227], ["O", "4e", 0.3042, 0.5818, 0.3069], ["O", "4e", 0.3914, 0.692, 0.9609], ["O", "4e", 0.3021, 0.214, 0.5106], ["O", "4e", 0.5065, 0.6587, 0.4922]], "relaxed_in": "r²SCAN", "starting_structure": "a calculated one from the Alexandria database"}, "values": {"gap_slope_with_pressure_meV_per_GPa": null, "gap_slope_with_log_volume_eV": null, "least_direct_gap_slope_with_log_volume_eV": null, "hydrostatic_bulk_modulus_GPa": 13.4}, "ground_state": {"method": "r²SCAN", "program": "dft", "energy_above_hull_meV_per_atom": 112, "band_gap_eV": 4.1, "magnetic_order": "none"}, "notes_on_the_results": {"notes": ["With 2% less and more volume (steps of 0.02 in ln V), and the shape and atoms relaxed, the pressure changes by +0.29 and −0.24 GPa, which is a bulk modulus of 13.4 GPa. Each 1% of volume changes a by 0.17%, b by 0.47% and c by 0.33%, and the angles too.", "The r²SCAN gap changes by +14 meV when squeezed and by −23 meV when stretched. Those make no single slope. The squeezed side alone gives a dE/d ln V of −0.72 eV and the stretched side −1.15, and neither counts as a result.", "The least direct gap changes by +14 meV when squeezed and by −23 meV when stretched. Those make no single slope. The squeezed side alone gives a dE/d ln V of −0.72 eV and the stretched side −1.15, and neither counts as a result.", "Its elastic constants didn't settle whether the structure is mechanically stable, and these results are for it with its symmetry kept.", "The remaining notes are on the crystal's structure and ground state.", "The crystal's relaxation moved far from the starting structure."]}, "run_times": {"this_property": ["r²SCAN relaxation in a fixed cell, 9 runs (64 atoms, 48 k-points): from 45 s (4 steps) to 2.1 min (8 steps) on 16 vCPUs (Intel Xeon), summing to 13 min.", "r²SCAN single point with band energies, 3 runs (64 atoms, 12 k-points, bands at 46 k-points): 26 to 45 s each on 16 vCPUs (Intel Xeon), summing to 1.7 min.", "Together these used 4.0 vCPU-hours."]}}